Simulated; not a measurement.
{"formula": "KEuGeS4", "space_group": "P2_1", "property": "the band gap in LAK, TASK, mTASK or HLE17, semilocal stand-ins for a hybrid", "method": {"name": "a meta-GGA made for gaps, starting from the crystal as relaxed in r²SCAN+rVV10", "program": "VASP 6.6.1", "settings": {"functional": "HLE17"}, "run_in": "HLE17", "in_general": "Each meta-GGA is self-consistent on the ground state's structure and magnetic order, without spin–orbit coupling. Against measured gaps, our mean signed errors for s–p semiconductors and for insulators over 4.5 eV were: TASK +0.1 and −0.5 eV, mTASK +0.4 and +0.5, LAK −0.2 and −2.4, HLE17 −0.3 and −1.7, and r²SCAN −0.6 and −2.5. All were low for oxides with empty d shells, and TASK averaged −0.7 in oxides and fluorides. VASP gives the levels, and our own scripts find the band edges. Any check in GPAW calls Libxc through a wrapper of our own for LAK and HLE17, and makes some of its PAW files afresh.", "caveats": ["In an insulator, potentials of this kind put the f levels of Eu too near the Fermi level. So a real gap that involves them usually comes out too small, and is often missing where the shell holds electrons.", "The ground state's runs didn't search the filling of the open d or f shell, so a state of lower energy, perhaps with a gap, may have been missed.", "HLE17's authors scaled its exchange and correlation empirically, partly to match semiconductors' measured band gaps, and this crystal may have been among those used."]}, "notes": ["In an insulator, potentials of this kind put the f levels of Eu too near the Fermi level. So a real gap that involves them usually comes out too small, and is often missing where the shell holds electrons."], "structure": {"cell": {"a": 6.617, "b": 6.665, "c": 8.522, "beta": 107.71}, "sites": [["K", "2a", 0.2359, 0, 0.4363], ["Eu", "2a", 0.2657, 0.9743, 0.9426], ["Ge", "2a", 0.2807, 0.5188, 0.1831], ["S", "2a", 0.0742, 0.5726, 0.9283], ["S", "2a", 0.0844, 0.5243, 0.3478], ["S", "2a", 0.4739, 0.2568, 0.7704], ["S", "2a", 0.4786, 0.246, 0.212]], "relaxed_in": "r²SCAN+rVV10", "starting_structure": "a measured one from the Crystallography Open Database"}, "values": {"band_gap_in_HLE17_in_eV": 0, "excess_of_the_least_direct_gap_over_the_band_gap_in_HLE17_in_eV": null}, "notes_on_the_results": {"notes": ["Band gap in HLE17, by VASP, on the structure and in the magnetic order that r²SCAN+rVV10 gave: none, as the valence and conduction bands overlap, by at least 0.22 eV. It is a half-metal, with a gap of 3.39 eV in the minority spin. It keeps the ground state's symmetry and order of moments, so a gapped state with the orbitals or the charges ordered otherwise would be missed.", "Band gap in r²SCAN+rVV10 itself, by our DFT code in the ground state: none, as the valence and conduction bands overlap, by at least 0.07 eV.", "Moments within atomic spheres in HLE17: Eu 6.78 μB (r²SCAN+rVV10 has 6.35), S 0.14 μB (r²SCAN+rVV10 has 0.07)."]}, "run_times": {"this_calculation": ["VASP, HLE17 ground state and band-edge search, including its r²SCAN start (14 atoms, 72 k-points, spin-polarised): 63 min on 16 vCPUs (AMD EPYC)."]}}